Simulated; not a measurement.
{"formula": "RbLiBiF6", "space_group": "P-31c", "property": "effective masses", "method": {"name": "r²SCAN without spin–orbit coupling or phonons, as the bare bands' conductivity masses, averaged over each edge's carriers at 300 K", "program": "The DFT code and BoltzTraP2 26.3.1"}, "notes": ["A carrier's mass is the harmonic mean over directions.", "The distance to the next band is the least at one k-point, among the states within 0.1 eV of the edge.", "The masses are averaged over magnetic domains.", "Spin–orbit coupling splits a degenerate valence top, and can make the holes' density-of-states mass lighter.", "The moments are held in their order, which a real crystal may have lost at 300 K. Another order, even of nearly the same energy, can halve or double a heavy mass.", "Values are capped at 50 mₑ. A heavier mass is only rough, and the interpolation's noise can make it far too light.", "The remaining notes are on the crystal's structure and ground state.", "r²SCAN can choose the wrong magnetic order, or give one to a crystal that really has none."], "caution": "Some of these results are doubtful; see the notes after them.", "values": {"electron_mass_mₑ": 9.4, "electron_masses_by_direction_mₑ": {"in the ab plane": 6.9, "along c": 35}, "electron_density_of_states_mass_mₑ": 6.7, "effective_density_of_conduction_states_at_300_K_per_cm3": 4.3e+20, "distance_to_the_next_conduction_band_of_its_spin_eV": 0.0, "hole_mass_mₑ": 12, "hole_masses_by_direction_mₑ": {"in the ab plane": 8.0, "along c": "over 50"}, "hole_density_of_states_mass_mₑ": 14, "effective_density_of_valence_states_at_300_K_per_cm3": 1.4e+21, "distance_to_the_next_valence_band_of_its_spin_eV": 0.0}, "structure": {"cell": {"a": 5.545, "c": 12.252}, "sites": [["Rb", "2b", 0, 0, 0], ["Li", "2c", "1/3", "2/3", 0.25], ["Bi", "2d", "2/3", "1/3", 0.25], ["F", "12i", 0.0116, 0.3848, 0.1543]], "relaxed_in": "r²SCAN", "starting_structure": "a calculated one from the Alexandria database"}, "ground_state": {"method": "r²SCAN", "program": "dft", "energy_above_hull_meV_per_atom": 87, "magnetic_order": "antiferromagnetic"}, "notes_on_the_results": {"notes": ["Holes: 8.03 mₑ in the ab plane and 410 along c, with a harmonic mean of 11.9. Their density-of-states mass, with all bands and valleys, is 14.4 mₑ. Two bands of one spin meet at the edge, to within 5 meV.", "The gap of these bands, 0.56 eV, is well under HSE06's, 1.47, so their edges may be other states than the real ones, or have other shapes.", "The magnetic cell is twice as large as the crystal's primitive cell. That folds the bands, so the next band can be the same one, brought from another wavevector.", "The remaining notes are on the crystal's structure and ground state.", "Each spin is spread over several atoms or lies between them. The spin density's absolute value adds up to 1.09 μB per formula unit, and the moments within atomic spheres, without their signs, to 0.85. The state that counts as parallel spins has a net moment of 1.00 μB per formula unit.", "The ground state's band edges weren't searched for again with spin–orbit coupling, so its gap with that may be too wide.", "Where a spin is spread over several atoms, as here, the gap in r²SCAN was typically about half of HSE06's in our tests.", "By the formula's charges, its Bi has a partly filled s shell, so in the real crystal those ions may split into two valences, and have no moments. In our tests the lowest forms of BaBiO₃, SrBiO₃ and BiO₂ had two Bi sites and no moments.", "Another opposed order of its spins, which wasn't relaxed, may lie as low, and would have somewhat different moments and bands."], "on_the_method": {"known_error": "We have no test on magnets or on bands as narrow as its electrons' and holes', whose masses depend strongly on the functional, and whose real carriers often hop as small polarons."}}, "run_times": {"this_property": ["r²SCAN single point with band energies, 4 runs (36 atoms, 72 k-points, spin-polarised): from 36 s (bands at 33 k-points) to 7.0 min (bands at 172 k-points) on 16 vCPUs (Intel Xeon), summing to 14 min.", "r²SCAN single point with band energies (36 atoms, 72 k-points, bands at 1 k-point, spin-polarised): 93 s on 4 vCPUs (Intel Xeon).", "BoltzTraP2, band interpolation and Boltzmann transport (36 atoms, 8 bands, 165 irreducible k-points): 5 s on 4 vCPUs (AMD EPYC).", "Together these used 3.8 vCPU-hours."]}}